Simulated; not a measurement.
{"formula": "C20H14BN", "space_group": "P2_1", "property": "electric field gradients and quadrupole couplings", "method": {"name": "r²SCAN+rVV10", "program": "dft", "known_error": "In our tests on 74 crystals, 83 quadrupole couplings of various elements lay typically 10% from the measured ones, and within 25% four times in five, though small ones can be far off."}, "notes": ["The gradients are for atoms at rest. Vzz is the tensor's principal value of largest size. A coupling is the size of eQVzz/h, for the isotope's tabulated quadrupole moment Q (Stone, IAEA, INDC(NDS)-0833, 2021). A site's number counts its element's sites in the structure's order.", "Our tests had no ²H, and no ¹⁴N in a molecule. Where water or a CH₃, NH₃ or NH₄ group turns, a measured coupling is an average, and can be far smaller.", "The remaining notes are on the crystal's structure and ground state.", "In a crystal of molecules, the gap in r²SCAN+rVV10 was typically 35 to 45% narrower than by G₀W₀ in our tests."], "structure": {"cell": {"a": 8.046, "b": 6.235, "c": 13.313, "beta": 94.58}, "sites": [["C", "2a", 0.031, 0.0035, 0.2651], ["C", "2a", 0.0402, 0.1247, 0.6377], ["C", "2a", 0.0653, 0.772, 0.4112], ["C", "2a", 0.0766, 0.3548, 0.7858], ["C", "2a", 0.1005, 0.9626, 0.3618], ["C", "2a", 0.1146, 0.5759, 0.9349], ["C", "2a", 0.1125, 0.1609, 0.7357], ["C", "2a", 0.1657, 0.6122, 0.0324], ["C", "2a", 0.2201, 0.0016, 0.7831], ["C", "2a", 0.2564, 0.4589, 0.0953], ["C", "2a", 0.2887, 0.0245, 0.8788], ["C", "2a", 0.2998, 0.5, 0.1964], ["C", "2a", 0.3025, 0.261, 0.0502], ["C", "2a", 0.3915, 0.3499, 0.2566], ["C", "2a", 0.3915, 0.1117, 0.1103], ["C", "2a", 0.414, 0.5499, 0.628], ["C", "2a", 0.4387, 0.1508, 0.2129], ["C", "2a", 0.4436, 0.3917, 0.3588], ["C", "2a", 0.4602, 0.7467, 0.5852], ["C", "2a", 0.4652, 0.5026, 0.7263], ["H", "2a", 0.0479, 0.7, 0.8923], ["H", "2a", 0.0649, 0.1519, 0.23], ["H", "2a", 0.0685, -0.0253, 0.6015], ["H", "2a", 0.1208, 0.7382, 0.4864], ["H", "2a", 0.1377, 0.7672, 0.0635], ["H", "2a", 0.1848, 0.0801, 0.3982], ["H", "2a", 0.2429, 0.8602, 0.7383], ["H", "2a", 0.2645, 0.651, 0.2296], ["H", "2a", 0.3368, 0.4368, 0.5832], ["H", "2a", 0.3685, 0.8974, 0.9104], ["H", "2a", 0.408, 0.5431, 0.391], ["H", "2a", 0.4287, 0.9603, 0.0782], ["H", "2a", 0.419, 0.7848, 0.5077], ["H", "2a", 0.4312, 0.3513, 0.7595], ["B", "2a", 0.2479, 0.2219, 0.9381], ["N", "2a", 0.1467, 0.3867, 0.8847]], "relaxed_in": "r²SCAN+rVV10", "starting_structure": "a measured one from the Crystallography Open Database"}, "values": {"sites": {"C1": {"Vzz_1e21_V_per_m2": 2.34, "asymmetry": 0.29}, "C2": {"Vzz_1e21_V_per_m2": 2.96, "asymmetry": 0.27}, "C3": {"Vzz_1e21_V_per_m2": 2.65, "asymmetry": 0.22}, "C4": {"Vzz_1e21_V_per_m2": -2.65, "asymmetry": 0.17}, "C5": {"Vzz_1e21_V_per_m2": 3.07, "asymmetry": 0.07}, "C6": {"Vzz_1e21_V_per_m2": -3.01, "asymmetry": 0.23}, "C7": {"Vzz_1e21_V_per_m2": 2.47, "asymmetry": 0.3}, "C8": {"Vzz_1e21_V_per_m2": 2.14, "asymmetry": 0.27}, "C9": {"Vzz_1e21_V_per_m2": 3.49, "asymmetry": 0.47}, "C10": {"Vzz_1e21_V_per_m2": 3.19, "asymmetry": 0.13}, "C11": {"Vzz_1e21_V_per_m2": 3.91, "asymmetry": 0.47}, "C12": {"Vzz_1e21_V_per_m2": 2.63, "asymmetry": 0.22}, "C13": {"Vzz_1e21_V_per_m2": 3.59, "asymmetry": 0.58}, "C14": {"Vzz_1e21_V_per_m2": 3.02, "asymmetry": 0.13}, "C15": {"Vzz_1e21_V_per_m2": 3.21, "asymmetry": 0.23}, "C16": {"Vzz_1e21_V_per_m2": 2.77, "asymmetry": 0.22}, "C17": {"Vzz_1e21_V_per_m2": 2.8, "asymmetry": 0.13}, "C18": {"Vzz_1e21_V_per_m2": 2.78, "asymmetry": 0.3}, "C19": {"Vzz_1e21_V_per_m2": 2.94, "asymmetry": 0.22}, "C20": {"Vzz_1e21_V_per_m2": 3.1, "asymmetry": 0.22}, "H1": {"Vzz_1e21_V_per_m2": 2.93, "asymmetry": 0.12, "isotope": "2H", "quadrupole_coupling_size_MHz": 0.202, "highest_NQR_line_MHz": 0.157}, "H2": {"Vzz_1e21_V_per_m2": 2.9, "asymmetry": 0.09, "isotope": "2H", "quadrupole_coupling_size_MHz": 0.201, "highest_NQR_line_MHz": 0.155}, "H3": {"Vzz_1e21_V_per_m2": 2.89, "asymmetry": 0.07, "isotope": "2H", "quadrupole_coupling_size_MHz": 0.2, "highest_NQR_line_MHz": 0.153}, "H4": {"Vzz_1e21_V_per_m2": 2.9, "asymmetry": 0.06, "isotope": "2H", "quadrupole_coupling_size_MHz": 0.2, "highest_NQR_line_MHz": 0.153}, "H5": {"Vzz_1e21_V_per_m2": 2.91, "asymmetry": 0.08, "isotope": "2H", "quadrupole_coupling_size_MHz": 0.201, "highest_NQR_line_MHz": 0.155}, "H6": {"Vzz_1e21_V_per_m2": 2.85, "asymmetry": 0.06, "isotope": "2H", "quadrupole_coupling_size_MHz": 0.197, "highest_NQR_line_MHz": 0.151}, "H7": {"Vzz_1e21_V_per_m2": 2.77, "asymmetry": 0.06, "isotope": "2H", "quadrupole_coupling_size_MHz": 0.192, "highest_NQR_line_MHz": 0.146}, "H8": {"Vzz_1e21_V_per_m2": 2.81, "asymmetry": 0.08, "isotope": "2H", "quadrupole_coupling_size_MHz": 0.194, "highest_NQR_line_MHz": 0.149}, "H9": {"Vzz_1e21_V_per_m2": 2.86, "asymmetry": 0.06, "isotope": "2H", "quadrupole_coupling_size_MHz": 0.198, "highest_NQR_line_MHz": 0.151}, "H10": {"Vzz_1e21_V_per_m2": 2.89, "asymmetry": 0.03, "isotope": "2H", "quadrupole_coupling_size_MHz": 0.2, "highest_NQR_line_MHz": 0.151}, "H11": {"Vzz_1e21_V_per_m2": 2.9, "asymmetry": 0.07, "isotope": "2H", "quadrupole_coupling_size_MHz": 0.201, "highest_NQR_line_MHz": 0.154}, "H12": {"Vzz_1e21_V_per_m2": 2.81, "asymmetry": 0.06, "isotope": "2H", "quadrupole_coupling_size_MHz": 0.194, "highest_NQR_line_MHz": 0.149}, "H13": {"Vzz_1e21_V_per_m2": 2.88, "asymmetry": 0.06, "isotope": "2H", "quadrupole_coupling_size_MHz": 0.199, "highest_NQR_line_MHz": 0.152}, "H14": {"Vzz_1e21_V_per_m2": 2.81, "asymmetry": 0.06, "isotope": "2H", "quadrupole_coupling_size_MHz": 0.194, "highest_NQR_line_MHz": 0.149}, "B": {"Vzz_1e21_V_per_m2": 3.03, "asymmetry": 0.59, "Vzz_axis": "at 90° to its shortest bond (to N)", "isotope": "11B", "quadrupole_coupling_size_MHz": 2.98, "highest_NQR_line_MHz": 1.57}, "N": {"Vzz_1e21_V_per_m2": 4.36, "asymmetry": 0.34, "isotope": "14N", "quadrupole_coupling_size_MHz": 2.16, "highest_NQR_line_MHz": 1.8}}}, "ground_state": {"method": "r²SCAN+rVV10", "program": "dft", "energy_above_hull_meV_per_atom": 192, "magnetic_order": "none"}, "notes_on_the_results": {"notes": ["By Löwdin's projections, B's p orbital along the axis of Vzz holds 0.54 electrons, and the two across it 0.77 each on average. These counts move charge from anions to cations, so they compare only between sites with like neighbours, and to about 0.03 electron. In our tests such counts followed large changes of a gradient, but not always those of about 10%.", "The remaining notes are on the crystal's structure and ground state.", "Its volume ends 5% smaller than in the measured structure from which it began. The calculation leaves out thermal and zero-point expansion."]}, "run_times": {"this_property": ["r²SCAN+rVV10 single point with electric field gradients (72 atoms, 60 k-points): 40 s on 16 vCPUs (Intel Xeon).", "r²SCAN+rVV10 single point (72 atoms, 60 k-points): 85 s on 16 vCPUs (Intel Xeon).", "Together these used 33 vCPU-minutes."]}}